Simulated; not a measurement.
{"formula": "MgGeSb2", "space_group": "I-42d", "property": "large polarons", "method": {"name": "r²SCAN+rVV10, by Fröhlich's model and Feynman's solution of it, from the band masses, the Born charges and the vibrations at Γ, with the response to a field in r²SCAN", "program": "dft", "known_error": "In our tests on six simple semiconductors and halides, the electrons' coupling lay within 20% of the value that follows from measurements in five (listed by Devreese, arXiv:cond-mat/0004497) and was half of it in CuCl (whose measured phonon we took from memory), and holes, edges of d or f bands and compounds of Pb, Bi or Po weren't tested."}, "notes": ["Spin–orbit coupling is left out. Where an edge is made of the levels of Sb, other than s levels, it can change that carrier's mass severalfold, and the other values change with the mass.", "Masses are in electron masses, at the polar phonons' energy from each band edge, and α is the Fröhlich coupling. The model leaves out short-range forces, which can trap a carrier whatever its α.", "Here k is in the reciprocal vectors of the cell that is given.", "The remaining notes are on the crystal's structure and ground state.", "Without spin–orbit coupling, a narrow gap in r²SCAN+rVV10 of a compound of Sb, Te, Hg or Tl can be too wide as well as too narrow.", "With spin–orbit coupling a gap in r²SCAN+rVV10 is usually too narrow, so it needn't be nearer the real one than the gap without."], "caution": "Some of these results are doubtful; see the notes after them.", "structure": {"cell": {"a": 6.41, "c": 12.089}, "sites": [["Mg", "4a", 0, 0, 0], ["Ge", "4b", 0, 0, 0.5], ["Sb", "8d", 0.2717, 0.25, 0.125]], "relaxed_in": "r²SCAN+rVV10", "starting_structure": "a calculated one from the Alexandria database"}, "values": {"electron_frohlich_coupling": null, "electron_polaron_binding_meV": null, "electron_polaron_mass_m_e": null, "hole_frohlich_coupling": 0.077, "hole_polaron_binding_meV": 2.2, "hole_polaron_mass_m_e": 0.19, "mean_longitudinal_polar_phonon_meV": 28}, "ground_state": {"method": "r²SCAN+rVV10", "program": "dft", "energy_above_hull_meV_per_atom": 94, "magnetic_order": "none"}, "notes_on_the_results": {"notes": ["ε∞ is 13.01 and ε₀ is 14.4, and 1/ε∞ − 1/ε₀, as a mean over directions, is 0.00751. The longitudinal polar modes that screen most lie between 10 and 34 meV. One mean stands for them only roughly.", "Electrons, at Γ: the conductivity mass is 0.080, and α uses ⟨√m⟩² = 0.077. Summed over the polar modes, α is 0.05, and with a mean phonon of 28 meV the length √(ħ/2mω) is 42.0 Å. The polaron is bound by 1.3 meV, and its mass is 0.081. None of these numbers for the electrons counts as a value, since in r²SCAN+rVV10 another valley at a point near k = (0.49, 0.49, 0.02), or a flat stretch of the band, lies within 0.05 eV of their edge, and the model leaves that out.", "Holes, at Γ: the conductivity mass is 0.19, and α uses ⟨√m⟩² = 0.19. Summed over the polar modes, α is 0.08, and with a mean phonon of 28 meV the length √(ħ/2mω) is 26.5 Å. The polaron is bound by 2.2 meV, and its mass is 0.19. With the band's anisotropy, the coupling adds to the polaron's mass, to first order, as α = 0.09 would in a round band. By direction and band, the masses run from about 0.059 to 0.34 or more, so one mass stands for them only roughly.", "Each band within 0.12 eV of an edge is calculated out to 0.4 Å⁻¹ from it, and interpolated smoothly between the calculated directions. The conductivity mass is from the carriers' mean squared speed in those bands, by Boltzmann's weights. Their kT is set to two fifths of the phonons' energy, so that a parabolic band's current would be carried at that energy.", "For the coupling and the range of masses, a band is taken as a parabola in each direction, which understates α and the polaron's mass where it flattens further out. Where it doesn't reach the phonons' energy, the parabola is fitted where it comes nearest to that, and is rough. In the coupling, a split-off band counts by its Boltzmann factor at 300 K, or is left out if it's over 0.04 eV away and flat in some direction. A polaron's mass is the conductivity mass times the factor that Feynman's whole solution gives for the ellipsoid that best fits its band.", "With so narrow a calculated gap, ε∞ and a light band's mass can be far off, and the polarons' values with them."]}, "run_times": {"this_property": ["r²SCAN+rVV10 finite-difference Γ-point phonons with their ground state (8 atoms, 147 k-points): 69 s on 16 vCPUs (AMD EPYC).", "r²SCAN DFPT permittivity and Born charges with their ground state (8 atoms, 147 k-points, further k-points of its own for the field's response): 42 s on 16 vCPUs (AMD EPYC).", "r²SCAN+rVV10 single point with band energies, 3 runs (8 atoms, 5×5×5 k-mesh): from 12 s (bands at 7 k-points) to 23 s (bands at 49 k-points) on 4 vCPUs (AMD EPYC), summing to 50 s.", "Together these used 33 vCPU-minutes."]}}